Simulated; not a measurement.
{"formula": "C16H16O5S", "space_group": "P-1", "property": "point defect", "of": {"defect": "H vacancy", "site": ["H", "2i", 0.1412, 0.7183, 0.4706]}, "method": {"name": "r²SCAN+rVV10 supercell at one k-point, searched from several starting structures in PBEsol, corrected for its size, and set against HSE06's band edges", "program": "VASP 6.6.1, with our DFT code for the band edges and the permittivity, and pydefect 0.10.1 for the correction"}, "notes": ["The remaining notes are on the crystal's structure and ground state.", "In a crystal of molecules, the gap in r²SCAN+rVV10 was typically 35 to 45% narrower than by G₀W₀ in our tests."], "caution": "Some of these results are doubtful; see the notes after them.", "values": {"host_band_gap_eV": 3.81, "stable_charges": [1, 0, -1], "transition_levels": [{"charges": "+1/0", "above_valence_band_eV": 1.59, "below_conduction_band_eV": 2.21}, {"charges": "0/-1", "above_valence_band_eV": 2.7, "below_conduction_band_eV": 1.11}], "formation_energy_with_fermi_level_at_valence_band_top_eV": {"+1": -0.12, "0": 1.48, "-1": 4.17}, "formation_energy_with_fermi_level_in_mid_gap_eV": 1.48, "growth_for_these_energies": {"chemical_potentials_from_elements_at_0_K_eV": {"H": -0.32}, "in_equilibrium_with": ["the phases into which the crystal would decompose, in its place", "elemental C", "solid CH₄ from the Materials Project"]}, "unpaired_electrons": {"+1": 0, "0": 1, "-1": 0}, "capture_of_a_carrier": {"charge_before": 1, "captures": "electron", "zero_phonon_line_eV": 2.21, "relaxation_energy_eV": 0.61, "mean_phonon_energy_meV": 106, "huang_rhys_factor": null, "classical_barrier_to_nonradiative_capture_eV": 1.04, "emission_peak_if_radiative_eV": 1.6, "emission_width_at_300_K_eV": 0.61}}, "structure": {"cell": {"a": 8.413, "b": 9.443, "c": 9.797, "alpha": 75.25, "beta": 84.42, "gamma": 70.13}, "sites": [["C", "2i", 0.0126, 0.0578, 0.2875], ["C", "2i", 0.0385, 0.0155, 0.797], ["C", "2i", 0.0293, 0.5796, 0.1916], ["C", "2i", 0.046, 0.7752, 0.5426], ["C", "2i", 0.1036, 0.8525, 0.6301], ["C", "2i", 0.1597, 0.503, 0.0946], ["C", "2i", 0.2089, 1.0005, 0.7985], ["C", "2i", 0.2156, 0.3415, 0.1167], ["C", "2i", 0.2288, 0.5889, 0.9824], ["C", "2i", 0.2756, 0.8398, 0.6318], ["C", "2i", 0.3275, 0.9141, 0.7166], ["C", "2i", 0.3356, 0.2666, 0.0288], ["C", "2i", 0.3502, 0.5158, 0.8937], ["C", "2i", 0.364, 0.3372, 0.5735], ["C", "2i", 0.4017, 0.3555, 0.917], ["C", "2i", 0.4426, 0.2631, 0.4539], ["H", "2i", -0.0347, 0.701, 0.1424], ["H", "2i", 0.0538, 0.9164, 0.1398], ["H", "2i", 0.0648, 0.4791, 0.7786], ["H", "2i", 0.0878, 0.5752, 0.2883], ["H", "2i", 0.1451, 0.0449, 0.2928], ["H", "2i", 0.1412, 0.7183, 0.4706], ["H", "2i", 0.1639, 0.2746, 0.2051], ["H", "2i", 0.1883, 0.7142, 0.9641], ["H", "2i", 0.2519, 0.0557, 0.865], ["H", "2i", 0.2286, 0.3563, 0.5776], ["H", "2i", 0.3772, 0.1414, 0.0466], ["H", "2i", 0.4068, 0.5815, 0.8085], ["H", "2i", 0.3802, 0.3348, 0.3548], ["H", "2i", 0.3899, 0.4449, 0.5645], ["H", "2i", 0.4283, 0.1488, 0.474], ["H", "2i", 0.459, 0.9038, 0.721], ["O", "2i", 0.0983, 0.2287, 0.453], ["O", "2i", 0.3536, 0.888, 0.1215], ["O", "2i", 0.3711, 0.632, 0.2823], ["O", "2i", 0.3827, 0.7495, 0.5522], ["O", "2i", 0.4342, 0.2263, 0.7038], ["S", "2i", 0.4522, 0.7371, 0.1983]], "relaxed_in": "r²SCAN+rVV10", "starting_structure": "a measured one from the Crystallography Open Database"}, "ground_state": {"method": "r²SCAN+rVV10", "program": "our DFT code", "energy_above_hull_meV_per_atom": 226, "magnetic_order": "none"}, "notes_on_the_results": {"notes": ["From another starting structure this defect rearranged the whole cell, so a lower form exists, its energies are upper limits, and its levels may be wrong.", "Charges from +3 to −1 were calculated, in a supercell of 76 atoms whose images lie 8.4 Å apart. There, at one mean-value k-point, away from Γ, VASP relaxed ten defect structures with PBEsol, and then, with r²SCAN+rVV10, the best at each charge that the defect held. A relaxation stops, often at its first step in the second functional, once it is predicted to gain under 4 meV more in the first or 8 meV in the second, and that gain is counted. One that runs out of steps may have up to 50 meV left. The size correction (after Kumagai and Oba) uses a static permittivity of 3.1 to 3.7 by axis. Of two sites it is on the one that is lowest at a charge of +1, by 0.99 eV in PBEsol. Its other charges were started only there, and on another site its levels may differ. Of the 16 sites that H has, only three were calculated.", "Aligned by the mean electrostatic potential, HSE06's valence-band top lies 0.40 eV below r²SCAN+rVV10's, and its conduction-band bottom 0.44 eV above r²SCAN+rVV10's, whose gap is 2.96 eV with the supercell's settings. Unless it is said below, a deep level stays put while those edges move, so its depth changes by that edge's shift.", "At a charge of +1, its nearest C (at first 1.10 Å away) moves about 0.25 Å outwards. At a charge of 0, with one unpaired electron and 76% of the atoms' spin on four C and one O, its nearest C (at first 1.10 Å away) moves about 0.35 Å outwards, and two C have formed a bond of 1.59 Å. At a charge of −1, its nearest C (at first 1.10 Å away) moves about 0.4 Å outwards, and two C have formed a bond of 1.54 Å.", "By these energies the crystal can't form from H₂ and O₂ at 1000 K and 1 bar (−0.71 eV for H and −1.10 eV for O), so, of the growths that its competing phases allow, the one that needs the least of those gases is taken, whether or not it is the best. These energies put the crystal 226 meV per atom above its competing phases of other formulas, so it is taken as level with them, which narrows the chemical potentials' range or fixes them.", "At a charge of +1 the defect can capture an electron from the conduction-band bottom, which frees 2.21 eV. The atoms then move, by 6.2 amu^½ Å in mass-weighted distance, and give 0.61 eV to phonons, so the emission peaks at 1.60 eV. Of that relaxation, 0.12 eV is the correction for the cell's size, mostly for the ions' polarisation beyond it. The motion and its forces are only those within the cell. By the forces that set off that motion, the phonons' mean energy is 106 meV, and so the Huang–Rhys factor is 5.8. That makes the band 0.60 eV wide at half its height in the cold, and 0.61 eV at 300 K. The two states' parabolas cross 1.0 eV up, which is the classical barrier to capture without light. Any error in HSE06's gap passes into these energies. Stiff modes rule the phonons' mean energy, and far softer ones the atoms' motion, so that Huang–Rhys factor can't be trusted. In our tests in GaN, this method's emission peaks were 0.15 to 0.9 eV too low.", "It didn't settle on every site, so a lower one may have been missed.", "With the Fermi level less than 0.12 eV above the valence-band top its energy is below zero, so it would form until it had pushed the Fermi level back. No growth is in equilibrium with so unstable a crystal. Its own atoms' chemical potentials are on average 0.23 eV higher than those that are used, and one element's may be many times that, which would shift the formation energies, but not the levels.", "HSE06 often makes so wide a gap too narrow, by a few tenths of an eV or, in the widest, by over 2 eV, so levels may lie further from one edge or both than is given, and one just inside the true gap may be missed. The edges' error also passes into the formation energies of charged states, and of those with a shallow or localised carrier."], "on_the_method": {"known_error": "This sort of defect wasn't checked systematically, but donors' levels deeper than 0.1 eV were 0.4 eV from measured ones on average, and anion vacancies' 0.6 eV; formation energies were 0.5 eV off for Schottky and Frenkel pairs, nearly all in halides, and a like calculation of neutral oxygen vacancies was 0.8 eV off."}}, "run_times": {"this_property": ["Our DFT code, r²SCAN single point, 2 runs (76 atoms): 13 s (18 k-points) and 48 s (64 k-points) on 16 vCPUs (Intel Xeon).", "Our DFT code, r²SCAN single point with band energies, 3 runs (76 atoms): from 34 s (18 k-points, bands at 52 k-points) to 53 s (18 k-points, bands at 68 k-points) on 16 vCPUs (Intel Xeon), summing to 2.0 min.", "Our DFT code, HSE06 single point with band energies (76 atoms, 12 k-points, bands at 2 k-points): 2.9 min on 32 vCPUs (Intel Xeon).", "Our DFT code, r²SCAN DFPT Γ-point phonons, permittivity and Born charges with their ground state (76 atoms, 24 k-points, further k-points of its own for the field's response): 7.8 min on 16 vCPUs (Intel Xeon).", "pydefect, finite-size charge corrections, 10 runs: 2 to 3 s each on 4 vCPUs, summing to 24 s.", "Its runs, timed or not, include those on the perfect crystal, and any on an element, but not those behind its hull of competing phases."]}}